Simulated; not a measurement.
{"formula": "Zr3Ru2", "space_group": "P4/mmm", "property": "relaxed structure and formation energy", "method": {"name": "r²SCAN", "program": "dft", "known_error": "On alloys and other crystals with few anions or none in our tests, it missed measured formation enthalpies by 0.05 eV per atom and volumes by 1.5% on average. Its competing phases and elements may have used any of our builds. Put on one zero, their energies agreed within 0.13 meV per atom in nine of ten, but about one magnetic run in fifty ended in another state."}, "notes": ["A learned potential took the relaxation's first steps, and DFT finished it. No distortion of lower symmetry was looked for, except any that an order of spins or orbitals brings, so the crystal may be unstable against one.", "The hull is built from a list of measured and predicted phases of these elements, in the same method. Most of those were relaxed by a learned potential and then loosely by DFT, which in a few left the potential's cell as it was.", "In our tests the cohesive energies of 22 transition metals missed by 0.4 eV per atom on average, and a compound carries its elements' errors in proportion.", "The states at the Fermi level are averaged over about 0.1 eV.", "A label such as Zr1 counts that element's sites, in the structure's order.", "The formation energy is relative to ω-Zr (lower in r²SCAN than its usual form) and hcp Ru.", "Our list of phases has no other structure of this formula, so none was compared."], "values": {"formation_energy_eV_per_atom": -0.564, "energy_above_hull_meV_per_atom": 12, "cohesive_energy_eV_per_atom": 6.5, "band_gap_eV": 0.0, "states_at_fermi_level_per_eV_per_atom": 0.38, "unenhanced_sommerfeld_coefficient_mJ_per_K2_per_mol_of_atoms": 0.91, "density_g_per_cm3": 8.58, "volume_Å3_per_atom": 18.42, "magnetic_order": "none", "dimensions_of_bonding": 3, "is_polar": false, "nearest_neighbours_Å": {"Zr–Ru": 2.82, "Zr–Zr": 3.14}, "neighbours": {"Zr1": "8 Ru at 2.83 Å and 6 Zr (2 at 3.26 and 4 at 3.27 Å)", "Zr2": "12 Zr (8 at 3.14 and 4 at 3.27 Å)", "Zr3": "8 Ru (4 at 2.82 and 4 at 2.83 Å) and 6 Zr (1 at 3.25, 1 at 3.26 and 4 at 3.27 Å)", "Zr4": "4 Ru at 2.83 Å and 9 Zr (4 at 3.14, 1 at 3.25 and 4 at 3.27 Å)", "Ru1": "8 Zr at 2.83 Å and 6 Ru (1 at 3.25, 1 at 3.26 and 4 at 3.27 Å)", "Ru2": "8 Zr (4 at 2.82 and 4 at 2.83 Å) and 5 Ru (1 at 3.25 and 4 at 3.27 Å)"}, "lowest_mixture_of_other_formulas": [{"formula": "ZrRu", "space_group": "Pm-3m", "share_of_atoms": 0.8, "formation_energy_eV_per_atom": -0.72, "structure_is_from": "the Materials Project"}, {"formula": "Zr", "share_of_atoms": 0.2}], "energy_above_that_mixture_meV_per_atom": 12}, "structure": {"cell": {"a": 3.266, "c": 17.265}, "sites": [["Zr", "1a", 0, 0, 0], ["Zr", "1d", 0.5, 0.5, 0.5], ["Zr", "2g", 0, 0, 0.189], ["Zr", "2g", 0, 0, 0.3771], ["Ru", "2h", 0.5, 0.5, 0.0943], ["Ru", "2h", 0.5, 0.5, 0.2827]], "relaxed_in": "r²SCAN", "before_relaxation": {"source": "a calculated one from the Alexandria database", "space_group": "P4/mmm", "cell": {"a": 3.276, "c": 17.369}, "sites": [["Zr", "1a", 0, 0, 0], ["Zr", "1d", 0.5, 0.5, 0.5], ["Zr", "2g", 0, 0, 0.1894], ["Zr", "2g", 0, 0, 0.3778], ["Ru", "2h", 0.5, 0.5, 0.0946], ["Ru", "2h", 0.5, 0.5, 0.2835]]}}, "notes_on_the_results": {"notes": ["The relaxed crystal is itself among the listed phases, one from Alexandria.", "No lower state came from starting with parallel or opposed spins."]}, "run_times": {"relaxation_and_ground_state": ["The learned potential PET-MAD, first guess at the structure, which DFT may not use (10 atoms): 16 s on 4 vCPUs (AMD EPYC).", "r²SCAN single point, 11 runs: from 4 s (10 atoms, 162 k-points, light settings) to 25 s (20 atoms, 81 k-points, spin-polarised, light settings) on 4 vCPUs (AMD EPYC), summing to 1.7 min.", "r²SCAN single point, 2 runs (20 atoms, spin-polarised, light settings): 11 s (128 k-points) and 16 s (98 k-points) on 16 vCPUs (AMD EPYC).", "r²SCAN relaxation, 2 runs (10 atoms): 9 s (484 k-points, 3 steps) and 10 s (256 k-points, 6 steps) on 16 vCPUs (AMD EPYC).", "r²SCAN single point with band energies (10 atoms, 288 k-points, bands at 141 k-points): 6 s on 16 vCPUs (AMD EPYC).", "Together these used 22 vCPU-minutes."]}}